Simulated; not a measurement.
{"formula": "In3AsO7", "space_group": "C222_1", "property": "refractive index and optical absorption", "method": {"name": "r²SCAN by independent particles, moved to HSE06's gap, without excitons, local fields, phonons or spin–orbit coupling", "program": "dft", "known_error": "In our tests on 54 crystals with direct gaps over 1.2 eV, it missed the refractive index measured below the gap by 3% on average, while Abbe numbers were about a quarter too high, and absorption near the edge was often only half the measured."}, "notes": ["The onsets share the error of HSE06's gap. In our tests on 31 oxides and halides of Zn, Cd, Ga, In, Ge, Sn or Sb, HSE06's gap was nearly always narrower than the measured one, by 0.55 eV on average.", "The remaining notes are on the crystal's structure and ground state.", "The gap of an oxide of Zn, Cd, In or tetravalent Sn in r²SCAN is often half the real one."], "caution": "Some of these results are doubtful; see the notes after them.", "structure": {"cell": {"a": 7.125, "b": 9.996, "c": 7.019}, "sites": [["In", "4a", 0.0196, 0, 0], ["In", "8c", 0.2379, 0.2652, 0.7522], ["As", "4a", 0.5015, 0, 0], ["O", "4b", 0, 0.1286, 0.25], ["O", "4b", 0, 0.5493, 0.25], ["O", "4b", 0, 0.86, 0.25], ["O", "8c", 0.1825, 0.3738, 0.0256], ["O", "8c", 0.1903, 0.3768, 0.4775]], "relaxed_in": "r²SCAN", "starting_structure": "a calculated one from the Alexandria database"}, "values": {"refractive_index_at_long_wavelengths": 2.01, "electronic_permittivity": 4.03, "refractive_index_at_589_nm": 2.06, "refractive_index_at_589_nm_by_polarisation": {"along a": 2.05, "along b": 2.05, "along c": 2.07}, "birefringence_at_long_wavelengths": 0.026, "birefringence_at_589_nm": 0.022, "abbe_number": null, "onset_of_direct_absorption_at_1_per_μm_eV": 3.65, "onset_above_band_gap_eV": 1.11, "onset_of_direct_absorption_at_10_per_μm_eV": 4.31, "direct_absorption_at_589_nm_per_μm": 0, "efficiency_of_an_ideal_solar_cell_0.5_μm_thick_by_direct_absorption_percent": 1.9}, "ground_state": {"method": "r²SCAN", "program": "dft", "energy_above_hull_meV_per_atom": 25, "magnetic_order": "none"}, "notes_on_the_results": {"notes": ["Every transition is moved up by 1.02 eV, which makes the least direct gap 2.79 eV, as in HSE06. The band gap in HSE06 is 2.54 eV, and without phonons nothing is absorbed between the two.", "The transition across r²SCAN's least direct gap, at Γ, is forbidden or nearly so: its Kane energy 2|p|²/m is under 0.01 eV. The first transition at that point whose mean Kane energy is 1 eV or more lies 0.96 eV higher.", "Direct absorption that is under 1 per μm, but can still matter in a thick piece, begins at the least direct gap of 2.79 eV.", "Some polarisation reaches 1 per μm at 3.07 eV, and at 3.83 eV all of them do, a spread of 0.76 eV. By axis, it is first reached at 3.07 eV along a, 3.71 eV along b and 3.83 eV along c.", "Up to 10 eV, the mean ε₂, smoothed, has a peak of 3.1 at 8.0 eV.", "The mean index rises by 0.0396 from 656 to 486 nm, for an Abbe number of 26.7, which doesn't count, since with phonons the crystal would absorb some of that light across its indirect gap.", "Sunlight (AM1.5G) offers 5.7 mA/cm² above the band gap of 2.54 eV, of which a film 500 nm thick on a mirror, with no reflection at its front, absorbs 0.9 by direct transitions. With only the radiative loss of a perfect absorber with that gap, a film's efficiency would be 1.9%."]}, "run_times": {"this_property": ["HSE06 single point with band energies (22 atoms, 48 k-points, bands at 3 k-points): 49 s on 16 vCPUs (AMD EPYC).", "r²SCAN single point with independent-particle optics, 2 runs (22 atoms, 60 k-points): 27 s (1 k-point for the optics, 30 empty bands) and 8.5 min (58 empty bands) on 4 vCPUs (AMD EPYC).", "Together these used 49 vCPU-minutes."]}}